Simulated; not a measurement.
{"formula": "Ba4Mn3HfO12", "space_group": "R-3m", "property": "Bader charges", "method": {"name": "r²SCAN+U (U = 1.7 eV on Mn), with Bader's analysis of the density", "program": "our DFT code", "known_error": "In our tests on over 100 crystals, our DFT code's and VASP's mean charges of an element differed by 0.01 e in the median, and by about 0.3 e at most, in perchlorates, where our DFT code's match a calculation with all the electrons."}, "notes": ["Sites are numbered by element in the order of the structure's list, and are given only where an element's atoms differ by 0.05 e or more.", "A Bader charge is not an oxidation state: in a salt it's usually smaller, and in an alloy it also counts how the atoms share the space.", "Our own script averages the atoms' charges, and gives any maximum of the density on a bond between two like atoms of a non-metal or metalloid to those atoms.", "The values leave out spin–orbit coupling.", "The remaining notes are on the crystal's structure and ground state.", "In our tests on oxides, the gap in r²SCAN with a U missed measured ones by 0.5 eV on average, and was about as often too wide as too narrow.", "r²SCAN+U can choose the wrong magnetic order, or give one to a crystal that really has none."], "values": {"mean_charges_e": {"Ba": 1.61, "Mn": 1.96, "Hf": 2.66, "O": -1.25}, "charges_of_unlike_sites_e": {"Mn1": 1.93, "Mn2": 1.98, "O1": -1.19, "O2": -1.31}, "mean_basin_volumes_Å3": {"Ba": 21.8, "Mn": 6.6, "Hf": 9.7, "O": 12.5}}, "structure": {"cell": {"a": 5.732, "c": 28.128}, "sites": [["Ba", "6c", 0, 0, 0.2145], ["Ba", "6c", 0, 0, 0.3708], ["Mn", "3a", 0, 0, 0], ["Mn", "6c", 0, 0, 0.0889], ["Hf", "3b", 0, 0, 0.5], ["O", "18h", 0.1466, 0.8534, 0.9568], ["O", "18h", 0.1614, 0.8386, 0.1247]], "relaxed_in": "r²SCAN+U (U = 1.7 eV on Mn)", "starting_structure": "a guess, made by putting other elements into another crystal's structure, and relaxing or resizing it with learned potentials"}, "ground_state": {"method": "r²SCAN+U", "program": "our DFT code", "energy_above_hull_meV_per_atom": 0, "magnetic_order": "antiferromagnetic"}, "run_times": {"this_property": ["Our DFT code, r²SCAN+U single point with Bader charges (40 atoms, 100 k-points, spin-polarised): 57 s on 16 vCPUs (AMD EPYC)."]}}